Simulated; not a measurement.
{"formula": "Cs7Ca4(N3)15", "space_group": "P-1", "property": "band gap", "method": {"name": "HSE06, without phonons or spin–orbit coupling, but for the values that name the coupling", "program": "dft", "known_error": "In our tests on crystals other than halides to which it gave 4 to 6 eV, HSE06 missed 14 measured band gaps by 0.4 eV on average, nearly always too narrow, and 28 edges of absorption by as much, either way."}, "notes": ["HSE06's band edges were sought on its k-mesh, at points where the ground state's bands lie at or near their edges, and where its own levels pointed to a narrower gap. So a place that symmetry doesn't fix is usually taken from those bands, and is only rough.", "Coordinates of k are in the reciprocal axes of the conventional cell.", "The remaining notes are on the crystal's structure and ground state.", "r²SCAN makes azides too stable beside N₂. So an azide can seem stable though the real one would release energy by giving off N₂."], "values": {"band_gap_eV": 5.29, "gap_type": "indirect", "valence_top_at": "zone-boundary point k = (−0.5, 0.5, 0.5)", "conduction_bottom_at": "near k = (0.12, −0.26, 0.15)", "least_direct_gap_eV": 5.33, "least_direct_gap_at": "near k = (0.22, −0.3, 0.39)", "band_gap_with_spin_orbit_eV": 5.29}, "structure": {"cell": {"a": 9.247, "b": 10.878, "c": 11.678, "alpha": 93.18, "beta": 107.72, "gamma": 113.31}, "sites": [["Cs", "1a", 0, 0, 0], ["Cs", "2i", 0.0707, 0.4703, 0.8147], ["Cs", "2i", 0.2326, 0.3727, 0.4833], ["Cs", "2i", 0.3502, 0.9566, 0.7749], ["Ca", "2i", 0.2577, 0.9611, 0.3819], ["Ca", "2i", 0.4315, 0.5414, 0.1472], ["N", "1b", 0, 0, 0.5], ["N", "2i", 0.0107, 0.7562, 0.8113], ["N", "2i", 0.0452, 0.1021, 0.7513], ["N", "2i", 0.0651, 0.3048, 0.1303], ["N", "2i", 0.128, 0.7506, 0.4512], ["N", "2i", 0.144, 0.0517, 0.5149], ["N", "2i", 0.1398, 0.3661, 0.0704], ["N", "2i", 0.152, 0.6879, 0.5287], ["N", "2i", 0.1629, 0.1997, 0.755], ["N", "2i", 0.1714, 0.6257, 0.6057], ["N", "2i", 0.2179, 0.8433, 0.1773], ["N", "2i", 0.2548, 0.7685, 0.1296], ["N", "2i", 0.2804, 0.298, 0.758], ["N", "2i", 0.2902, 0.6933, 0.0807], ["N", "2i", 0.3713, 0.1642, 0.3064], ["N", "2i", 0.4055, 0.1441, 0.0235], ["N", "2i", 0.413, 0.2797, 0.302], ["N", "2i", 0.4095, 0.6528, 0.3502], ["N", "2i", 0.4562, 0.262, 0.0348], ["N", "2i", 0.45, 0.7677, 0.3876], ["N", "2i", 0.4537, 0.3958, 0.2995], ["N", "2i", 0.4896, 0.8835, 0.4256], ["N", "2i", 0.491, 0.6177, 0.9556]], "relaxed_in": "r²SCAN", "starting_structure": "a measured one from the Crystallography Open Database"}, "ground_state": {"method": "r²SCAN", "program": "dft", "energy_above_hull_meV_per_atom": 39, "band_gap_eV": 4.4, "magnetic_order": "none"}, "notes_on_the_results": {"notes": ["Spin–orbit coupling doesn't change the gap in r²SCAN on this structure, and so is taken not to change HSE06's."]}, "run_times": {"this_property": ["HSE06 single point with band energies (56 atoms, 4 k-points, bands at 9 k-points): 52 s on 32 vCPUs (AMD EPYC).", "r²SCAN+SOC single point with band energies (56 atoms, 12 k-points, with a search for the band edges over many further k-points): 76 s on 16 vCPUs (AMD EPYC).", "Together these used 48 vCPU-minutes.", "Of these, the runs added for a study of the band edges with spin–orbit coupling (methods run: r²SCAN+SOC) used 20 vCPU-minutes.", "A calculation may also rest on runs that weren't added for it."]}}